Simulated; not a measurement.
{"formula": "MnRh4CuIn2", "space_group": "P4/mmm", "property": "altermagnetism and spin splitting", "method": {"name": "r²SCAN", "program": "dft", "known_error": "Its classing of a given order agreed with a second analysis for all 137 antiferromagnets in our tests, so it is as sure as the calculated order and structure."}, "notes": ["In the calculated order, spins are opposed in half of the Mn–Mn pairs at 4.39 Å and in all at 6.20 Å. The real crystal's pattern can be another.", "The remaining notes are on the crystal's structure and ground state.", "A non-collinear magnetic order, of which none was calculated, may be lower.", "r²SCAN can give a metal moments that are too large, or that the real one lacks, and can choose the wrong order."], "values": {"is_altermagnet": false, "largest_spin_moment_within_a_sphere_μB": 4.0}, "structure": {"cell": {"a": 4.385, "c": 6.21}, "sites": [["Mn", "1a", 0, 0, 0], ["Rh", "4i", 0, 0.5, 0.2518], ["Cu", "1d", 0.5, 0.5, 0.5], ["In", "1b", 0, 0, 0.5], ["In", "1c", 0.5, 0.5, 0]], "relaxed_in": "r²SCAN", "starting_structure": "a calculated one from the Open Quantum Materials Database"}, "ground_state": {"method": "r²SCAN", "program": "dft", "energy_above_hull_meV_per_atom": 30, "magnetic_order": "antiferromagnetic"}, "notes_on_the_results": {"notes": ["It isn't an altermagnet, since a translation takes one spin's atoms to the other's, which makes the two spins' bands the same at every k-point. None of the orders that were searched is one."]}}